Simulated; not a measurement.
{"material": "amorphous SiO₂/largely crystalline HfO₂ with an oxide layer of 50% Be and 50% Ce", "family": "dipole layers between amorphous silica and largely crystalline hafnia", "design": {"dopant": "Be", "codopant": "Ce", "share": 50}, "added_cations_1e14_per_cm2": {"Be": 3.63, "Ce": 3.63}, "method": "Learned potentials made this structure. NEP89 quenched the two films, and PET-MAD relaxed them, and then, with every mass set to 25 u, melted the middle of the stack at 5000 K, held it at 3200 K for 4.5 ps, cooled it to 1400 K in 9 ps and then to 100 K, and relaxed it. r²SCAN at 500 eV (PAW, Γ point, dipole correction) then relaxed it for up to 12 steps, towards 0.12 eV/Å. Atoms tagged 0 stayed where the potentials put them, and those tagged 2 moved as one body. The undoped stacks' and crystalline oxides' values were calculated beforehand in the DFT code, with the same PAW files. A threshold shift is the vacuum step of a blank, which is the same stack with a layer of HfO₂, less this stack's.", "check_against_measurements": "This method missed its check: for six elements, differences between mean shifts were 0.32 V off, where 0.25 was allowed and predicting no change gives 0.44. That supports a large change's direction, and not its size. The other quantities are unchecked. No measured shift was compared for Be. No measured shift was compared for Ce.", "limits": "There is no silicon channel, gate metal or fixed charge, and the layer was put at the interface by hand. The potentials have no explicit long-range electrostatics. PET-MAD's energies favour large dipoles more than r²SCAN's do, so it probably exaggerates differences between layers. The slab's free faces can set its gap. The melt's height is fixed by an assumed volume for each oxide, which the added thickness mostly repeats.", "note": "This is one small glass. Its step scatters from glass to glass by 0.6 to 1.2 V, depending on the layer, so only the mean of many is a prediction. A state's shares are as the DFT code divides it among the atoms, and another division would give other shares.", "zero_of_the_shifts": "The blank only adds HfO₂ to HfO₂, which should shift nothing, yet its vacuum step lies 0.26 ± 0.05 V from that of the stack with no layer, for an unknown cause. So the zero of these shifts is unsure by about that much, and those from the blank were mostly more negative than the measured ones.", "threshold_shift_of_all_cells_V": {"mean": -0.338, "standard_error": 0.061, "cells": 125, "mean_from_the_stack_with_no_layer": -0.088}, "r2SCAN": {"vacuum_step_hafnia_less_silica_eV": -1.036, "slab_gap_eV": 1.249, "highest_filled_state_shares": {"O": 0.95, "Si": 0.04, "Hf": 0.0, "Be": 0.0, "Ce": 0.01}, "lowest_empty_state_shares": {"O": 0.03, "Si": 0.0, "Hf": 0.0, "Be": 0.0, "Ce": 0.97}, "threshold_shift_V": -0.392, "largest_force_left_eV_per_angstrom": 0.491, "dopants": {"Be": {"effective_coordination_number": 3.34, "oxygen_bond_angstrom": 1.595, "share_of_its_oxygens_on_Si": 0.69, "share_of_its_oxygens_on_Hf": 0.38}, "Ce": {"effective_coordination_number": 5.2, "oxygen_bond_angstrom": 2.24, "share_of_its_oxygens_on_Si": 0.52, "share_of_its_oxygens_on_Hf": 0.57}}, "Si_O_Si_bridges": 39, "oxygens_on_one_Si": 20, "O_O_bonds": 0}, "structure_from_the_learned_potentials": {"cell_angstrom": [10.5, 10.5, 28.0], "elements": "O Si Si Si O O O Si O O O Si Si O Si O Si Si Si O Si O O Si O O O Si Si O O O O O Si O O Si O O Si O O O O Si O O Si O O O O Si O Si O O O Si Si O O Si O O O O O O O O O O O O O O O Hf O O O Hf O O O Hf O O Hf O Hf O O O O Hf O O O Hf O O Hf O O Hf Hf Hf O O O Hf O Hf O O O O O Hf Hf Hf Hf O O O Hf Hf O O Hf O O O Hf Hf Hf O Hf O O O Be Ce Be O Be Ce O O O O O O Be O O O Ce O O Ce", "tags": "00111100000110111001000110100110001110100111110011010100111110001101111012212111111212121221211121122221122121122121221212122111122212221121222111111111111111111111", "positions_angstrom": [[3.377, 3.662, 5.716], [4.443, 4.417, 6.7], [7.164, 6.498, 8.931], [6.318, 6.748, 16.817], [7.866, 6.473, 12.6], [1.192, 7.426, 12.154], [4.053, 10.207, 8.165], [3.452, 9.07, 7.162], [10.32, 10.194, 5.53], [0.429, 7.787, 6.813], [9.6, 4.135, 7.027], [4.798, 8.673, 11.954], [4.665, 0.346, 9.525], [0.727, 4.237, 5.072], [6.694, 1.326, 14.362], [4.148, 1.888, 9.849], [0.052, 7.412, 11.036], [1.226, 7.245, 8.161], [0.24, 4.218, 8.146], [7.413, 1.869, 15.745], [5.361, 7.169, 6.644], [0.87, 9.965, 7.984], [9.397, 2.346, 5.039], [7.799, 8.651, 11.213], [0.494, 1.031, 10.095], [4.699, 8.564, 6.258], [7.814, 2.282, 9.876], [9.644, 3.925, 5.441], [10.428, 0.563, 8.66], [1.156, 10.204, 12.496], [8.908, 10.5, 8.908], [4.219, 6.012, 6.577], [7.773, 5.666, 7.672], [6.551, 6.678, 5.652], [0.81, 1.034, 11.72], [6.177, 6.911, 18.564], [9.906, 3.786, 9.476], [0.819, 9.331, 6.484], [7.298, 2.034, 13.091], [2.749, 7.837, 8.0], [1.814, 3.294, 5.919], [7.746, 7.69, 9.853], [1.961, 2.132, 11.965], [4.213, 9.286, 13.334], [4.86, 5.254, 13.611], [4.165, 5.519, 12.133], [6.019, 4.172, 6.307], [0.948, 5.666, 8.257], [7.678, 0.646, 9.724], [6.228, 0.442, 9.088], [9.992, 1.498, 7.406], [9.385, 8.44, 11.626], [1.41, 1.772, 5.508], [3.791, 3.517, 9.764], [2.364, 9.515, 6.034], [7.235, 5.285, 6.162], [4.278, 7.102, 11.711], [2.233, 3.878, 10.025], [0.572, 7.805, 9.554], [8.369, 3.772, 10.1], [8.082, 6.629, 14.184], [4.112, 3.984, 8.225], [5.928, 7.349, 8.172], [10.37, 1.303, 5.825], [4.588, 4.483, 10.887], [8.659, 3.869, 11.722], [1.483, 3.366, 7.517], [7.75, 10.296, 11.087], [4.452, 9.759, 10.739], [7.423, 5.123, 9.947], [2.68, 5.009, 12.59], [8.346, 4.826, 5.046], [0.869, 3.563, 14.03], [3.541, 5.342, 21.144], [0.04, 0.091, 21.141], [7.177, 8.209, 16.845], [7.04, 7.869, 20.953], [0.825, 6.749, 15.06], [1.86, 3.505, 18.826], [3.526, 10.312, 14.929], [5.237, 4.624, 19.364], [6.788, 2.89, 18.032], [1.783, 0.443, 19.257], [0.041, 3.868, 22.529], [5.309, 9.552, 19.591], [8.789, 2.574, 22.901], [0.176, 5.51, 17.325], [1.79, 1.205, 21.423], [4.198, 3.064, 16.882], [5.29, 7.827, 22.909], [3.541, 3.867, 22.526], [0.324, 8.329, 18.139], [5.292, 1.204, 21.423], [6.648, 6.744, 14.908], [2.125, 9.061, 15.404], [4.212, 0.016, 16.827], [3.539, 2.616, 20.94], [6.94, 8.802, 18.889], [4.769, 6.514, 16.236], [1.794, 5.014, 22.96], [3.54, 0.089, 21.138], [8.791, 6.46, 21.441], [1.79, 2.574, 22.894], [4.686, 1.502, 18.976], [0.245, 1.65, 14.729], [8.791, 10.271, 22.957], [0.041, 5.344, 21.148], [7.188, 4.836, 18.822], [0.04, 9.124, 22.536], [8.237, 9.702, 15.821], [6.409, 8.472, 12.014], [5.291, 2.573, 22.895], [0.033, 2.62, 20.942], [0.126, 4.879, 15.465], [5.291, 5.013, 22.959], [0.314, 4.66, 19.1], [0.032, 7.871, 20.954], [8.788, 7.828, 22.915], [9.064, 1.189, 19.32], [7.039, 2.617, 20.941], [9.742, 0.328, 16.99], [8.79, 1.207, 21.426], [5.628, 1.564, 17.024], [5.293, 6.456, 21.437], [7.042, 3.866, 22.529], [8.956, 6.339, 19.383], [1.638, 6.225, 19.348], [6.88, 10.217, 14.499], [3.624, 10.104, 18.819], [3.541, 9.122, 22.532], [7.043, 5.342, 21.145], [1.792, 10.27, 22.954], [8.606, 2.1, 17.592], [5.29, 10.269, 22.955], [1.788, 7.828, 22.907], [8.792, 5.015, 22.961], [3.826, 3.371, 18.905], [10.41, 10.241, 18.793], [7.041, 9.122, 22.535], [9.016, 3.782, 18.68], [1.791, 6.457, 21.437], [7.042, 0.089, 21.141], [3.538, 7.867, 20.952], [8.867, 9.024, 19.374], [9.812, 7.712, 19.242], [0.552, 8.544, 13.893], [8.626, 5.502, 11.794], [10.017, 1.8, 12.532], [5.242, 6.196, 14.777], [1.947, 7.098, 17.202], [8.937, 5.321, 14.587], [5.089, 1.568, 14.755], [2.213, 1.376, 14.955], [10.017, 2.861, 16.144], [3.205, 8.346, 18.089], [8.838, 8.014, 14.665], [8.577, 2.454, 12.479], [7.204, 5.382, 16.95], [9.776, 10.415, 14.55], [9.956, 5.894, 11.081], [3.312, 3.567, 14.823], [7.122, 0.11, 17.548], [2.312, 4.791, 15.92], [1.002, 4.058, 11.747]]}, "structure_after_r2SCAN": {"cell_angstrom": [10.5, 10.5, 28.0], "elements": "O Si Si Si O O O Si O O O Si Si O Si O Si Si Si O Si O O Si O O O Si Si O O O O O Si O O Si O O Si O O O O Si O O Si O O O O Si O Si O O O Si Si O O Si O O O O O O O O O O O O O O O Hf O O O Hf O O O Hf O O Hf O Hf O O O O Hf O O O Hf O O Hf O O Hf Hf Hf O O O Hf O Hf O O O O O Hf Hf Hf Hf O O O Hf Hf O O Hf O O O Hf Hf Hf O Hf O O O Be Ce Be O Be Ce O O O O O O Be O O O Ce O O Ce", "tags": "00111100000110111001000110100110001110100111110011010100111110001101111012212111111212121221211121122221122121122121221212122111122212221121222111111111111111111111", "positions_angstrom": [[3.377, 3.662, 5.716], [4.443, 4.417, 6.7], [7.135, 6.455, 8.93], [6.301, 6.902, 16.656], [7.943, 6.855, 12.367], [1.346, 7.627, 12.102], [4.053, 10.207, 8.165], [3.452, 9.07, 7.162], [10.32, 10.194, 5.53], [0.429, 7.787, 6.813], [9.6, 4.135, 7.027], [4.668, 8.662, 11.852], [4.641, 0.361, 9.526], [0.727, 4.237, 5.072], [6.617, 1.328, 14.071], [4.099, 1.893, 9.827], [0.162, 7.466, 11.042], [1.226, 7.245, 8.161], [0.24, 4.218, 8.146], [7.45, 1.732, 15.454], [5.361, 7.169, 6.644], [0.87, 9.965, 7.984], [9.397, 2.346, 5.039], [7.798, 8.394, 11.301], [0.623, 1.059, 10.033], [4.699, 8.564, 6.258], [7.925, 2.241, 10.172], [9.644, 3.925, 5.441], [10.428, 0.563, 8.66], [1.268, 10.322, 12.514], [8.922, 10.552, 9.006], [4.219, 6.012, 6.577], [7.773, 5.666, 7.672], [6.551, 6.678, 5.652], [0.868, 1.09, 11.661], [6.226, 7.04, 18.39], [9.842, 3.866, 9.481], [0.819, 9.331, 6.484], [7.228, 2.036, 12.819], [2.749, 7.837, 8.0], [1.814, 3.294, 5.919], [7.822, 7.598, 9.823], [2.03, 2.19, 11.95], [4.114, 9.246, 13.263], [4.784, 5.289, 13.502], [4.045, 5.548, 12.04], [6.019, 4.172, 6.307], [0.948, 5.666, 8.257], [7.693, 0.586, 9.906], [6.235, 0.499, 9.234], [9.992, 1.498, 7.406], [9.501, 8.488, 11.579], [1.41, 1.772, 5.508], [3.74, 3.502, 9.731], [2.364, 9.515, 6.034], [7.235, 5.285, 6.162], [4.113, 7.104, 11.58], [2.171, 3.866, 9.945], [0.582, 7.801, 9.535], [8.308, 3.838, 10.158], [8.066, 6.883, 14.002], [4.112, 3.984, 8.225], [5.928, 7.349, 8.172], [10.37, 1.303, 5.825], [4.5, 4.463, 10.869], [8.664, 4.0, 11.759], [1.483, 3.366, 7.517], [7.759, 10.109, 11.17], [4.3, 9.795, 10.71], [7.231, 5.018, 9.859], [2.571, 5.04, 12.531], [8.346, 4.826, 5.046], [0.827, 3.566, 13.952], [3.613, 5.497, 20.9], [0.112, 0.246, 20.897], [7.023, 8.416, 16.614], [7.112, 8.025, 20.71], [0.797, 6.889, 14.918], [1.877, 3.646, 18.544], [3.487, 10.382, 14.784], [5.266, 4.733, 19.09], [6.805, 3.083, 17.659], [1.878, 0.601, 19.025], [0.113, 4.023, 22.286], [5.391, 9.713, 19.379], [8.861, 2.73, 22.657], [0.149, 5.611, 17.095], [1.862, 1.36, 21.179], [4.2, 3.17, 16.623], [5.362, 7.982, 22.665], [3.613, 4.022, 22.282], [0.41, 8.506, 17.909], [5.364, 1.359, 21.18], [6.633, 6.807, 14.668], [2.086, 9.183, 15.338], [4.3, 0.081, 16.621], [3.611, 2.771, 20.696], [7.013, 8.952, 18.695], [4.777, 6.593, 16.071], [1.866, 5.17, 22.716], [3.612, 0.244, 20.894], [8.862, 6.615, 21.197], [1.862, 2.729, 22.65], [4.739, 1.638, 18.705], [0.196, 1.689, 14.85], [8.863, 10.426, 22.713], [0.113, 5.499, 20.904], [7.212, 4.988, 18.6], [0.111, 9.279, 22.292], [8.089, 9.925, 15.589], [6.243, 8.417, 11.851], [5.362, 2.728, 22.652], [0.105, 2.775, 20.698], [0.125, 5.016, 15.236], [5.363, 5.169, 22.715], [0.329, 4.795, 18.88], [0.103, 8.026, 20.711], [8.86, 7.983, 22.672], [9.145, 1.32, 19.095], [7.111, 2.773, 20.697], [10.04, 0.698, 16.761], [8.862, 1.363, 21.182], [5.632, 1.691, 16.776], [5.365, 6.611, 21.193], [7.114, 4.022, 22.285], [9.035, 6.508, 19.142], [1.682, 6.346, 19.101], [6.73, 10.205, 14.217], [3.693, 10.19, 18.618], [3.612, 9.278, 22.289], [7.114, 5.498, 20.902], [1.864, 10.425, 22.71], [8.618, 2.262, 17.433], [5.361, 10.425, 22.711], [1.86, 7.983, 22.664], [8.864, 5.171, 22.717], [3.84, 3.487, 18.656], [10.526, 10.412, 18.563], [7.113, 9.277, 22.291], [9.0, 3.915, 18.554], [1.863, 6.612, 21.194], [7.113, 0.245, 20.897], [3.61, 8.023, 20.708], [8.946, 9.185, 19.093], [9.887, 7.883, 19.005], [0.527, 8.676, 13.773], [8.921, 5.538, 12.252], [10.02, 1.856, 12.301], [5.228, 6.24, 14.627], [1.991, 7.212, 16.996], [9.06, 5.552, 13.955], [5.054, 1.664, 14.524], [2.19, 1.465, 14.918], [9.833, 3.144, 15.959], [3.308, 8.438, 17.886], [8.814, 8.174, 14.608], [8.542, 2.429, 12.211], [7.306, 5.608, 16.732], [9.666, 10.566, 14.382], [10.106, 5.936, 11.254], [3.221, 3.605, 14.588], [7.238, 0.282, 17.394], [2.251, 4.909, 15.673], [0.911, 4.002, 11.626]]}, "run_times": ["melt and quench of 2 cells with the learned potential PET-MAD, 64 runs (164 atoms): 2,115 to 5,025 s each on 4 vCPUs (AMD EPYC, Intel Xeon).", "r²SCAN relaxation, 128 runs (164 atoms): 393 to 2,494 s each on 16 vCPUs (AMD EPYC, Intel Xeon).", "HSE06 single point, 4 runs (164 atoms): 397 to 763 s each on 16 vCPUs (AMD EPYC)."]}